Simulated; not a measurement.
{"formula": "SrRh2F11", "space_group": "I4/mcm", "property": "a calculation that gave no result", "of": {"calculation": "an absorption spectrum", "settings": {"gap": "HSE06", "wavelength": 589, "thickness": 500}}, "method": {"name": "an absorption spectrum, for the crystal as relaxed in r²SCAN", "program": "dft"}, "notes": ["The remaining notes are on the crystal's structure and ground state.", "r²SCAN can choose the wrong magnetic order, or give one to a crystal that really has none."], "caution": "The crystal's structure or ground state is in some doubt; see the notes after the results.", "structure": {"cell": {"a": 8.948, "c": 10.621}, "sites": [["Sr", "4a", 0, 0, 0.25], ["Rh", "8h", 0.1573, 0.6573, 0], ["F", "4d", 0, 0.5, 0], ["F", "8h", 0.3017, 0.8017, 0], ["F", "32m", 0.0551, 0.2339, 0.3746]], "relaxed_in": "r²SCAN", "starting_structure": "a calculated one from the Alexandria database"}, "ground_state": {"method": "r²SCAN", "program": "dft", "energy_above_hull_meV_per_atom": 20, "magnetic_order": "ferromagnetic", "kind_of_order_is_decided_in_this_method": false}, "notes_on_the_results": {"notes": ["It stopped with an error.", "The remaining notes are on the crystal's structure and ground state.", "The magnetic order is undecided, since no other order was obtained on this structure.", "A distortion to a lower symmetry shifts atoms by up to 0.06 Å, which is averaged out in the structure that is given.", "Without a U, the gap in r²SCAN of a compound with moments on an open d shell can be several times too narrow.", "The ground state leaves out spin–orbit coupling, which is strong on Rh, and can change or remove the moments, and with them the order and any gap."]}, "run_times": {"this_calculation": ["r²SCAN single point with independent-particle optics, with its SCF unconverged (28 atoms, 105 k-points, 1 k-point for the optics, 63 empty bands, spin-polarised): 8.9 min on 16 vCPUs (AMD EPYC).", "The DFT code, check of an input that wasn't run, unfinished: 1 s on 16 vCPUs (AMD EPYC).", "Together these used 2.4 vCPU-hours."]}}